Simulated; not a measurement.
{"formula": "Y2MnS4", "space_group": "Fd-3m", "property": "band gap", "method": {"name": "HSE06, without phonons or spin–orbit coupling", "program": "dft", "known_error": "In our tests on eight chalcogenides of divalent manganese, HSE06 missed the measured gap by 0.3 eV on average, and was about 1 eV too narrow in the one oxide."}, "notes": ["Whether the gap is direct is judged in the zone of the magnetic cell, which is twice as large as the crystal's primitive cell and folds its bands.", "Excitations within a partly filled d shell can absorb light far below this gap.", "The remaining notes are on the crystal's structure and ground state.", "r²SCAN can choose the wrong magnetic order, or give one to a crystal that really has none."], "structure": {"origin_choice": 2, "cell": {"a": 11.09}, "sites": [["Y", "16c", 0, 0, 0], ["Mn", "8b", 0.375, 0.375, 0.375], ["S", "32e", 0.2466, 0.2466, 0.2466]], "relaxed_in": "r²SCAN", "starting_structure": "a calculated one from the Alexandria database"}, "values": {"band_gap_eV": 2.53, "gap_type": "direct", "least_direct_gap_eV": 2.53}, "ground_state": {"method": "r²SCAN", "program": "dft", "energy_above_hull_meV_per_atom": 21, "band_gap_eV": 1.88, "magnetic_order": "antiferromagnetic"}, "run_times": {"this_property": ["HSE06 single point with band energies (28 atoms, 18 k-points, bands at 5 k-points, spin-polarised): 78 s on 32 vCPUs (AMD EPYC)."]}}